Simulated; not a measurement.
{"formula": "NH4CsF2", "space_group": "Pnma", "property": "point defect", "of": {"defect": "F vacancy", "site": ["F", "4c", 0.1365, 0.25, 0.7398]}, "method": {"name": "r²SCAN supercell at one k-point, searched from several starting structures in PBEsol, corrected for its size, and set against HSE06's band edges", "program": "VASP 6.6.1, with our DFT code for the band edges and the permittivity, and pydefect 0.10.1 for the correction", "known_error": "Seven anion vacancies' levels were 0.6 eV from measured ones on average; formation energies were 0.5 eV off for Schottky and Frenkel pairs, nearly all in halides, and a like calculation of neutral oxygen vacancies was 0.8 eV off."}, "notes": ["Charges from +1 to −1 were calculated, in a supercell of 128 atoms whose images lie 11.0 Å apart. There, at one mean-value k-point, away from Γ, VASP relaxed nine defect structures with PBEsol, and then, with r²SCAN, the best at each charge that the defect held. A relaxation stops, often at its first step in the second functional, once it is predicted to gain under 4 meV more in the first or 8 meV in the second, and that gain is counted. One that runs out of steps may have up to 50 meV left. The size correction (after Kumagai and Oba) uses a static permittivity of 6.5 to 9.2 by axis. Of two sites it is on the one that is lowest at a charge of +1, by 0.18 eV in PBEsol. Its other charges were started only there, and on another site its levels may differ.", "Only the nearest neighbours are listed, so longer bonds may be left out.", "The remaining notes are on the crystal's structure and ground state.", "The gap in r²SCAN is typically 20 to 30% too narrow, by our tests."], "caution": "Some of these results are doubtful; see the notes after them.", "structure": {"cell": {"a": 7.189, "b": 4.139, "c": 13.622}, "sites": [["Cs", "4c", 0.1084, 0.25, 0.1444], ["N", "4c", 0.3574, 0.25, 0.8934], ["H", "4c", 0.2658, 0.25, 0.8331], ["H", "4c", 0.4895, 0.25, 0.8639], ["H", "8d", 0.1698, 0.545, 0.4361], ["F", "4c", 0.1365, 0.25, 0.7398], ["F", "4c", 0.2593, 0.25, 0.4984]], "relaxed_in": "r²SCAN", "starting_structure": "a calculated one from the Materials Project"}, "values": {"stable_charges": null, "transition_levels": null, "formation_energy_with_fermi_level_at_valence_band_top_eV": null, "formation_energy_with_fermi_level_in_mid_gap_eV": null}, "ground_state": {"method": "r²SCAN", "program": "our DFT code", "energy_above_hull_meV_per_atom": 0, "magnetic_order": "none"}, "notes_on_the_results": {"notes": ["The band edges are HSE06's, by our DFT code, 7.7 eV apart. Aligned by the mean electrostatic potential, HSE06's valence-band top lies 0.97 eV below r²SCAN's, and its conduction-band bottom 0.28 eV above r²SCAN's, whose gap is 6.46 eV with the supercell's settings. Unless it is said below, a deep level stays put while those edges move, so its depth changes by that edge's shift.", "The defect's levels aren't settled, since at a charge of 0 a run didn't finish or didn't settle.", "The study goes on without counting those runs of the defect, so none of the numbers below is settled. As the Fermi level rises through the gap, the defect's charge goes from +1 to −1. (+1/−1) lies 5.42 eV above the valence-band top and 2.30 eV below the conduction-band bottom. It takes more than one electron at once (negative U), and there the charge 0 lies 1.06 eV higher. A missing state could only deepen the donor level.", "At a charge of +1, its 2 nearest H (at first 1.57 to 1.76 Å away) move by up to 0.6 Å outwards and 0.1 Å inwards. At a charge of −1, one H atom nearby moves 1.5 Å, into the empty site, and then has 1 H at 0.77 Å, while one other H atom moves 1.1 Å towards the site.", "Formation energy, not settled: −0.14 eV with the Fermi level in mid-gap (−4.00 eV at the valence-band top and −0.89 eV at the conduction-band bottom), with a chemical potential, counted from the element at 0 K, of −3.71 eV for F, in equilibrium with N₂ gas at 1000 K and 1 bar, solid CsF from the Materials Project and solid CsHF₂ from the Materials Project. By these energies the crystal can't form from F₂, H₂ and N₂ at 1000 K and 1 bar (−1.09 eV for F, −0.71 eV for H and −1.03 eV for N), so the growth that needs the least of those gases is taken, whether or not it is the best. Under the conditions that favour it least, it costs 0.05 eV more. Where the energy is below zero, the defect would form until it had moved the Fermi level.", "At a charge of 0 at least one starting structure didn't settle, or rearranged the whole cell, and is left out."]}, "run_times": {"this_property": ["Our DFT code, r²SCAN single point (32 atoms, 24 k-points): 13 s on 4 vCPUs (AMD EPYC).", "Our DFT code, r²SCAN single point (32 atoms, 96 k-points): 8 s on 16 vCPUs (AMD EPYC).", "Our DFT code, HSE06 single point with band energies (32 atoms, 18 k-points, bands at 1 k-point): 39 s on 16 vCPUs (AMD EPYC).", "Our DFT code, r²SCAN single point with band energies (32 atoms, 48 k-points, bands at 4 k-points): 22 s on 4 vCPUs (AMD EPYC).", "Our DFT code, r²SCAN DFPT Γ-point phonons, permittivity and Born charges with their ground state (32 atoms, 24 k-points, further k-points of its own for the field's response): 57 s on 16 vCPUs (AMD EPYC).", "pydefect, finite-size charge corrections, 8 runs: 2 to 4 s each on 4 vCPUs (AMD EPYC), summing to 23 s.", "Its runs, timed or not, include those on the perfect crystal, and any on an element, but not those behind its hull of competing phases."]}}